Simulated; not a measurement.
{"formula": "Ti5VZn2", "space_group": "I4/mmm", "property": "magnetic ordering temperature, exchange couplings and magnons", "method": {"name": "r²SCAN linear response, with a classical Monte Carlo", "program": "The DFT code and UppASD 6.0.2"}, "notes": ["The spins are turned slightly, with all the electrons free to relax, and the energy is mapped on E = −Σ J e·e over pairs of unit vectors, so a positive J favours parallel spins.", "The Curie–Weiss temperature is much rougher than an ordering temperature, and can have the wrong sign where couplings compete.", "A coupling's neighbours are the number of such pairs that an atom of its first site has, on average.", "An element's sites are numbered as they come in the structure.", "The remaining notes are on the crystal's structure and ground state.", "r²SCAN can give a metal moments that are too large, or that the real one lacks, and can choose the wrong order."], "caution": "Some of these results are doubtful; see the notes after them.", "structure": {"cell": {"a": 3.875, "c": 17.158}, "sites": [["Ti", "2a", 0, 0, 0], ["Ti", "8g", 0, 0.5, 0.1312], ["V", "2b", 0, 0, 0.5], ["Zn", "4e", 0, 0, 0.2498]], "relaxed_in": "r²SCAN", "starting_structure": "a calculated one from the Alexandria database"}, "values": {"curie_temperature_K": 169, "mean_field_temperature_K": 220, "curie_weiss_temperature_K": 220, "model_keeps_the_order": true, "magnon_bandwidth_meV": 130, "mean_spins_by_hirshfeld_partitioning_μB": {"V": 1.67}, "chief_couplings": [{"pair": "V–V", "distance_Å": 3.88, "neighbours": 4, "J_meV": 1.0}, {"pair": "V–V", "distance_Å": 5.48, "neighbours": 4, "J_meV": 11.1}, {"pair": "V–V", "distance_Å": 7.75, "neighbours": 4, "J_meV": -0.46}, {"pair": "V–V", "distance_Å": 8.67, "neighbours": 8, "J_meV": 0.7}, {"pair": "V–V", "distance_Å": 10.54, "neighbours": 16, "J_meV": 0.31}, {"pair": "V–V", "distance_Å": 10.96, "neighbours": 4, "J_meV": -2.1}, {"pair": "V–V", "distance_Å": 13.97, "neighbours": 8, "J_meV": 0.8}]}, "ground_state": {"method": "r²SCAN", "program": "dft", "energy_above_hull_meV_per_atom": 45, "magnetic_order": "ferrimagnetic"}, "notes_on_the_results": {"notes": ["In this calculation it is a metal. The moment on Ti2 (0.92 μB) counts as induced, and not as a spin. Induced moments are by Hirshfeld's partitioning. The spins of V are given the atoms' own moments, by Hirshfeld's partitioning, since the DFT code's figure for the moment that turns with each is much smaller, or of the other sign. The magnons depend on that choice, and are rough.", "All of one atom's couplings add up to: V +56.9 meV. The model fades them out between 12 and 24 Å, and each sum is of the faded ones, though the chief couplings are given whole.", "In the model this order is stable against every small turn, so no spiral, canting or other order lies lower. But the DFT code, with all the couplings that its k-mesh gives and none faded out, warned that the order is unstable. So it is doubtful that the order holds, though the model keeps it.", "The magnons are from linear spin-wave theory without anisotropy, and the stiffness D of ħω = Dq² is 345 meV Å², the geometric mean of three principal values that run from 230 to 430. That is an exchange stiffness A of 2.2 pJ/m. The stiffness is for the crystal's own net moment, which is 1.23 times the sum of the model's spins. But the long waves depend too much on distant couplings for that to be given as a value. The higher magnons would be broadened by the electrons' spin flips.", "The response is on a k-mesh of 675 points, with a smearing of 0.1 eV.", "A metal's distant couplings converge slowly. In our test on 142 metals of up to 16 atoms, by the force theorem, a k-mesh 1.5 times as fine, with the couplings faded out by 36 Å, changed the mean-field temperature by a median 1%. It changed those stiffnesses and magnon speeds that we would give as values by a median 3%, and one in ten by over 14%, and it reversed the order's stability against small turns in 9 of the metals."]}, "run_times": {"this_property": ["r²SCAN single point (8 atoms, 147 k-points, spin-polarised, light settings): 10 s on 4 vCPUs (Intel Xeon).", "r²SCAN single point with exchange couplings (8 atoms, 675 k-points, spin-polarised): 7.5 min on 8 vCPUs (Intel Xeon).", "UppASD, classical Heisenberg Monte Carlo temperature scan with the model's ground state and spin waves (1 spin and 233 couplings per cell, supercells of some thousands of spins): 3.9 min on 2 vCPUs (Intel Xeon).", "Together these used 69 vCPU-minutes."]}}